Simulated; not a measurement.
{"formula": "MnPuF6", "space_group": "Fm-3m", "property": "refractive index and optical absorption", "method": {"name": "r²SCAN+U by independent particles, moved to HSE06's gap, without excitons, local fields, phonons or spin–orbit coupling", "program": "dft", "known_error": "We have no test on magnets, and in our tests on 54 other crystals with direct gaps over 1.2 eV, it missed the refractive index measured below the gap by 3% on average."}, "notes": ["Spin–orbit coupling, which is left out, splits a partly filled f shell, and may change the gap and this spectrum markedly.", "The onsets share the error of HSE06's gap. We have no test on such magnets, and in our tests on four magnetic dioxides of actinides HSE06 missed the measured gap by 0.3 eV on average.", "The remaining notes are on the crystal's structure and ground state.", "A partly filled 5f shell has several states in r²SCAN, and a calculation can end in one that is up to 0.1 eV per atom above the lowest, with another gap and another ranking of the magnetic orders.", "r²SCAN puts the filled 5f levels of plutonium too high and the empty ones too low, so the real gap may be much wider than r²SCAN's, as it was by 1.5 to 2 eV in our tests of three dioxides.", "With spin–orbit coupling a gap in r²SCAN+U is usually too narrow, so it needn't be nearer the real one than the gap without.", "r²SCAN+U can choose the wrong magnetic order, or give one to a crystal that really has none."], "caution": "Some of these results are doubtful; see the notes after them.", "structure": {"cell": {"a": 8.47}, "sites": [["Mn", "4a", 0, 0, 0], ["Pu", "4b", 0.5, 0.5, 0.5], ["F", "24e", 0.2446, 0, 0]], "relaxed_in": "r²SCAN+U (U = 1.7 eV on Mn)", "starting_structure": "a calculated one from the Alexandria database"}, "values": {"refractive_index_at_long_wavelengths": 1.65, "electronic_permittivity": 2.71, "refractive_index_at_589_nm": 1.76, "abbe_number": null, "onset_of_direct_absorption_at_1_per_μm_eV": 3.31, "onset_above_band_gap_eV": 0.63, "onset_of_direct_absorption_at_10_per_μm_eV": 3.36, "direct_absorption_at_589_nm_per_μm": 0, "efficiency_of_an_ideal_solar_cell_0.5_μm_thick_by_direct_absorption_percent": 1.8}, "ground_state": {"method": "r²SCAN+U", "program": "dft", "energy_above_hull_meV_per_atom": 58, "magnetic_order": "ferromagnetic"}, "notes_on_the_results": {"notes": ["Every transition is moved up by 1.65 eV, which makes the least direct gap 2.68 eV, as in HSE06. That is also its band gap.", "The transition across r²SCAN+U's least direct gap, at L, is forbidden or nearly so: its Kane energy 2|p|²/m is under 0.01 eV. No transition at that point up to 3.0 eV higher has a mean Kane energy of 1 eV.", "Direct absorption that is under 1 per μm, but can still matter in a thick piece, begins at the least direct gap of 2.68 eV.", "Up to 10 eV, the mean ε₂, smoothed by 0.1 eV, has peaks of 9.9 at 3.5 eV, 0.27 at 4.7 eV and 2.2 at 8.6 eV.", "The index rises by 0.1343 from 656 to 486 nm, for an Abbe number of 5.7, which doesn't count, since the crystal absorbs at or near those wavelengths.", "Sunlight (AM1.5G) offers 4.2 mA/cm² above the band gap of 2.68 eV, of which a film 500 nm thick on a mirror, with no reflection at its front, absorbs 0.8. With only the radiative loss of a perfect absorber with that gap, a film's efficiency would be 1.8%. That is as uncertain as the absorption near the edge.", "The shift exceeds the gap that it corrects, so the strength of the absorption near the edge is uncertain. Where that absorption is strong, the index is uncertain too, even at long wavelengths. In a magnet one shift for all transitions is crude, and those within an ion's own shell, which colour many such crystals, are missing. With Pu, spin–orbit coupling could lower the edge by anything from almost nothing to about 1.2 eV, and no value from this spectrum is corrected for that. If p, d or f levels of Pu form a band edge, spin–orbit coupling mixes them, which can brighten a weak or forbidden transition, though not one that parity forbids. r²SCAN+U misplaces the f levels of Pu, so the transitions from or to them are unreliable.", "The remaining notes are on the crystal's structure and ground state.", "The ground state's moments on plutonium are the spins alone, without the orbital moments that spin–orbit coupling brings. The real moments on plutonium, and their order, may be quite different, or they may vanish."]}, "run_times": {"this_property": ["HSE06 single point with band energies, 2 runs (8 atoms, 4×4×4 k-mesh, bands at 1 k-point, spin-polarised): 21 to 31 s each on 16 vCPUs.", "PBEsol+U single point, 2 runs (8 atoms, 16 k-points, spin-polarised): 3 to 7 s each on 4 vCPUs (Intel Xeon).", "PBEsol+U search for the lowest filling of the orbitals (8 atoms, 16 k-points, spin-polarised, light settings): 13 s on 4 vCPUs (Intel Xeon).", "r²SCAN+U single point with independent-particle optics, 2 runs (8 atoms, 8×8×8 k-mesh, spin-polarised): 37 s (1 k-point for the optics, 29 empty bands) and 2.4 min (48 empty bands, k·p interpolation between the k-points) on 4 vCPUs.", "Together these used 27 vCPU-minutes."]}}